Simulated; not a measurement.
{"formula": "CsAgCu2Se2", "space_group": "C2/m", "property": "refractive index and optical absorption", "method": {"name": "r²SCAN+rVV10 by independent particles, moved to HSE06's gap, without excitons, local fields, phonons or spin–orbit coupling", "program": "dft", "known_error": "In our tests on 54 crystals with direct gaps over 1.2 eV, it missed the refractive index measured below the gap by 3% on average, while Abbe numbers were about a quarter too high, and absorption near the edge was often only half the measured."}, "notes": ["The onsets share the error of HSE06's gap. In our tests on 80 compounds of Cu or Ag, HSE06 missed the measured gap by 0.35 eV on average, and was usually too narrow.", "Coordinates of k are in the reciprocal axes of the conventional cell.", "The remaining notes are on the crystal's structure and ground state.", "r²SCAN+rVV10 puts Cu's and Ag's filled d levels too high, so such a compound's gap is typically 0.6 to 1.1 eV too narrow, and can close."], "structure": {"cell": {"a": 9.828, "b": 5.279, "c": 6.864, "beta": 91.53}, "sites": [["Cs", "2a", 0, 0, 0], ["Ag", "2d", 0, 0.5, 0.5], ["Cu", "4f", 0.25, 0.25, 0.5], ["Se", "4i", 0.318, 0, 0.7543]], "relaxed_in": "r²SCAN+rVV10", "starting_structure": "a calculated one from the Open Quantum Materials Database"}, "values": {"refractive_index_at_long_wavelengths": 2.25, "electronic_permittivity": 5.07, "refractive_index_at_589_nm": 2.45, "refractive_index_at_589_nm_by_polarisation": {"along c": 2.26, "along a": 2.49, "along b": 2.6}, "birefringence_at_long_wavelengths": 0.173, "birefringence_at_589_nm": 0.348, "abbe_number": null, "onset_of_direct_absorption_at_1_per_μm_eV": 2.68, "onset_above_band_gap_eV": 0.09, "onset_of_direct_absorption_at_10_per_μm_eV": 2.98, "direct_absorption_at_589_nm_per_μm": 0, "efficiency_of_an_ideal_solar_cell_0.5_μm_thick_by_direct_absorption_percent": 8.7}, "ground_state": {"method": "r²SCAN+rVV10", "program": "dft", "energy_above_hull_meV_per_atom": 74, "magnetic_order": "none"}, "notes_on_the_results": {"notes": ["Every transition is moved up by 0.86 eV, which makes the least direct gap 2.68 eV, as in HSE06. The band gap in HSE06 is 2.59 eV, and without phonons nothing is absorbed between the two.", "The transition across r²SCAN+rVV10's least direct gap, at the zone-boundary point k = (0, 0, 0.5), is allowed: its Kane energy 2|p|²/m is 1.68 eV, as a mean over polarisations. Another strong transition lies only 0.15 eV higher, and isn't counted.", "Some polarisation reaches 1 per μm at 2.68 eV, and at 3.65 eV all of them do, a spread of 0.98 eV. The first polarisation lies along b and the last at 6° from c, 90° apart.", "Up to 10 eV, the mean ε₂, smoothed by 0.1 eV, has peaks of 4.8 at 3.5 eV, 7.0 at 5.2 eV and 4.5 at 6.4 eV.", "The mean index rises by 0.2485 from 656 to 486 nm, for an Abbe number of 5.9, which doesn't count, since the crystal absorbs at or near those wavelengths.", "Sunlight (AM1.5G) offers 5.1 mA/cm² above the band gap of 2.59 eV, of which a film 500 nm thick on a mirror, with no reflection at its front, absorbs 4.1 by direct transitions. With only the radiative loss of a perfect absorber with that gap, a film's efficiency would be 8.7%."]}, "run_times": {"this_property": ["HSE06 single point with band energies (6 atoms, 64 k-points, bands at 3 k-points): 13 s on 16 vCPUs (Intel Xeon).", "r²SCAN+rVV10 single point with independent-particle optics (6 atoms, 96 k-points, 24-point k-mesh for the optics, 81 bands, k·p interpolation between the k-points): 38 s on 4 vCPUs (Intel Xeon).", "r²SCAN+rVV10 single point with independent-particle optics (6 atoms, 96 k-points, 1 k-point for the optics, 12 empty bands): 26 s on 4 vCPUs (Intel Xeon).", "Together these used 7.7 vCPU-minutes."]}}